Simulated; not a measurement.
{"formula": "CaAgO2", "space_group": "Cmmm", "property": "orbital make-up of the electronic states", "method": {"name": "r²SCAN, with Löwdin's projections of the states", "program": "our DFT code", "known_error": "In our tests on 61 crystals, our DFT code and VASP agreed within 0.05 eV on a centre and 1 point on a share nine times in ten, but another choice of orbitals often changes a share by 10 to 60% of itself, and typically moves a centre by 0.1 eV, or by 0.3 for an early metal's d and 0.7 for a metal's p."}, "notes": ["Our DFT code projects the states on free atoms' orbitals, made orthogonal by Löwdin's method, and our own script averages over energy, so counts and shares are approximate.", "A shell's centre is the mean energy of the middle 80% of its filled states, over all its element's atoms, and its marks are the means around their 10% and 90% points. Its count includes its share of the bonds, so a formally empty shell has one too.", "What a shell has below the lowest energy that is counted, as in the 2s bands of N, O and F, is left out, so its count can be short.", "Energies are from the Fermi level, and states are counted down to −12 eV. A shell may have gaps between its marks, so its centre is a mean and needn't be a level. Weight in a distant band can pull a mark far out, and the centre too.", "Densities of states are of both spins, and are converged to about 5%, except beside narrow peaks and in dips. Those at the Fermi level are averaged over about 0.1 eV, so beside a steep edge they take in its tail.", "The rest of the states lies in shells that aren't named, such as most elements' outer s, or in no orbital, as between the atoms. Most metals' empty p shells aren't projected on, so their neighbours' counts and shares take in part of that weight.", "The empty d shell of Ca is projected on for the shares, and not for the counts.", "The d shell of Ca is wide enough to take in part of the neighbours' states, so its weight at the Fermi level can be too high."], "caution": "The crystal's structure or ground state is in some doubt; see the notes after the results.", "values": {"filled_shells": {"Ag 4d": {"electrons_per_atom": 9.5, "centre_eV": -3.8, "lower_mark_eV": -5.5, "upper_mark_eV": -1.7}, "O 2p": {"electrons_per_atom": 5.2, "centre_eV": -2.95, "lower_mark_eV": -5.4, "upper_mark_eV": -1.4}}, "states_at_the_fermi_level_per_eV_per_atom": 0.2, "mean_states_per_eV_per_atom_in_ranges_from_the_fermi_level": {"−1.5 to 0 eV": 0.34, "−0.3 to 0 eV": 0.15, "0 to 0.3 eV": 0.27, "0 to 1.5 eV": 0.17}, "shares_at_the_fermi_level_percent": {"O 2p": 56, "Ag 4d": 35, "Ca 3d": 1, "the rest": 7}, "states_at_the_fermi_level_per_eV_per_atom_of_its_element": {"Ag 4d": 0.28, "Ca 3d": 0.012, "O 2p": 0.22}}, "structure": {"cell": {"a": 6.707, "b": 9.529, "c": 3.302}, "sites": [["Ag", "2a", 0, 0, 0], ["Ag", "2b", 0.5, 0, 0], ["Ca", "4f", 0.25, 0.25, 0.5], ["O", "4h", 0.2082, 0, 0.5], ["O", "4i", 0, 0.2771, 0]], "relaxed_in": "r²SCAN", "starting_structure": "a calculated one from the Materials Project"}, "ground_state": {"method": "r²SCAN", "program": "our DFT code", "energy_above_hull_meV_per_atom": 20, "magnetic_order": "none"}, "notes_on_the_results": {"notes": ["Within 1.5 eV of the Fermi level the density of states, per eV and atom and averaged over about 0.1 eV, is highest (1.22) at the lower end of that range. Within 1.5 eV of the Fermi level it is lowest (0.000) at the upper end of that range.", "The remaining notes are on the crystal's structure and ground state.", "The crystal lies 20 meV per atom above another structure of this formula, one built by analogy with a form of SrAgO₂, in space group C2/m.", "By the formula's charges, there are holes on its Ag or its anions, which r²SCAN may spread too far. So the real crystal may have moments or a gap, as most other salts with such holes do in our calculations."]}, "run_times": {"this_property": ["Our DFT code, r²SCAN single point with density of states, 2 runs (8 atoms, 539 k-points, 2,880-point k-mesh for the density of states): 16 s each on 16 vCPUs.", "Of these, the runs added for the analysis of the shells (methods run: r²SCAN) used 4.3 vCPU-minutes.", "Of these, the runs added for the analysis of the Fermi level (methods run: r²SCAN) used 4.3 vCPU-minutes.", "A calculation may also rest on runs that weren't added for it."]}}